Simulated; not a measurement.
{"formula": "V5Cr4Ni", "space_group": "P4/mmm", "property": "Bader charges", "method": {"name": "r²SCAN, with Bader's analysis of the density", "program": "our DFT code", "known_error": "In our tests on over 100 crystals, our DFT code's and VASP's mean charges of an element differed by 0.01 e in the median, and by about 0.3 e at most, in perchlorates, where our DFT code's match a calculation with all the electrons."}, "notes": ["Sites are numbered by element in the order of the structure's list, and are given only where an element's atoms differ by 0.05 e or more.", "A Bader charge is not an oxidation state: in a salt it's usually smaller, and in an alloy it also counts how the atoms share the space.", "Our own script averages the atoms' charges, and gives any maximum of the density on a bond between two like atoms of a non-metal or metalloid to those atoms.", "Electrons between the atoms, as in an electride, count as an atom's unless the density has a maximum there.", "The remaining notes are on the crystal's structure and ground state.", "r²SCAN puts the magnetic metals Cr, Fe and Co too low in energy beside many of their compounds, so one that has been made can seem unstable, most of all where that element is among its competing phases.", "r²SCAN can give a metal moments that are too large, or that the real one lacks, and can choose the wrong order."], "values": {"mean_charges_e": {"V": 0.55, "Cr": -0.43, "Ni": -1.04}, "charges_of_unlike_sites_e": {"V1": 0.45, "V2": 0.48, "V3": 0.67}, "mean_basin_volumes_Å3": {"V": 11.2, "Cr": 13.8, "Ni": 14.6}}, "structure": {"cell": {"a": 2.948, "c": 14.497}, "sites": [["V", "1a", 0, 0, 0], ["V", "2g", 0, 0, 0.2026], ["V", "2g", 0, 0, 0.4006], ["Cr", "2h", 0.5, 0.5, 0.1013], ["Cr", "2h", 0.5, 0.5, 0.3043], ["Ni", "1d", 0.5, 0.5, 0.5]], "relaxed_in": "r²SCAN", "starting_structure": "a calculated one from the Alexandria database"}, "ground_state": {"method": "r²SCAN", "program": "our DFT code", "energy_above_hull_meV_per_atom": 55, "magnetic_order": "ferrimagnetic"}, "run_times": {"this_property": ["Our DFT code, r²SCAN single point with Bader charges (10 atoms, 676 k-points, spin-polarised): 1.9 min on 4 vCPUs (AMD EPYC)."]}}